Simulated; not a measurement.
{"material": "Fm-3m CaF₂(111) on Fm-3m Au(111)", "what": "A dielectric film's permittivity, and the inverse capacitance of its ideal interface, calculated in r²SCAN+rVV10", "check_against_measurements": "The interface capacitance from this method failed its check against measurements, so it is only an ideal, abrupt interface's and shouldn't be taken for a real device's. On six measured capacitors it did worse than guessing, being about 60 m²/F too low for two of amorphous Al₂O₃, for which sapphire stood in, and from 7 too low to 9 too high for the others. The permittivities were far better than guessing, but also missed the bars that were set beforehand: the static one through a few crystals with soft modes, and the electronic one narrowly.", "cell": {"method": "Both lattices are from r²SCAN+rVV10 in VASP, and the electrode is strained to fit the film. This is the pair's smallest fit, whose faces needn't be those that would grow. The learned potential PET-MAD, with D3's dispersion, relaxed 32 placings and chose the endings and how the two lie. r²SCAN+rVV10 in our DFT code then relaxed the stack to 0.01 eV/Å, within any symmetry that it nearly had, and with the electrode's last 3 Å held where that potential left it. The DFT runs have no spin. It wasn't searched for unstable modes, and nothing tests whether the two would react.", "film": {"bulk_lattice_lengths_A": [5.427, 5.427, 5.427], "atoms": 84, "thickness_between_outer_atoms_A": 20.3, "plane_at_the_interface_before_relaxing": "4 F"}, "electrode": {"bulk_lattice_lengths_A": [4.112, 4.112, 4.112], "atoms": 35, "thickness_between_outer_atoms_A": 9.5, "plane_at_the_interface_before_relaxing": "7 Au", "strain_in_the_plane": "−0.2% and −0.2%"}, "shortest_distance_across": "2.82 Å, from the electrode's Au to the film's F"}, "definitions": "The permittivity is along the film's normal. For a film of thickness t, 1/C per area is t/(ε ε₀) plus this one interface's inverse capacitance, and a capacitor's other interface adds its own. t counts from where the film would begin if all its atoms had the density of its middle, and each Å by which that plane is moved into the film adds 11.29/ε m²/F. A negative value only means that the film acts thinner than t. The added oxide thickness is the same quantity in Å of SiO₂. The electrode's imperfect screening is included. A small part of that, the Fermi level's rise within its bands, was worked out from its levels outside the program. Here t counts from 1.89 Å above the electrode's highest atom. Our DFT code's own output counts t from the input's dielectric_boundary, midway between the two sides, and lacks that small part, so it prints another value.", "with_relaxed_ions": {"method": "r²SCAN+rVV10, on 4×4 k-points with 0.15 eV of Gaussian smearing. A charged sheet over the film draws in 3×10¹² electrons per cm², and the values come from a straight line through the potential's change in the film. The ions relax in its field, at 0 K, with the film free along its normal and in shear but clamped in its plane. Constant forces cancel those that the first relaxation left.", "program": "Our DFT code (PAW, 500 eV)", "known_error": "The permittivity was a median of 4% from measurements at room temperature, on 39 crystals, but four of the five measured above 30 came out 18 to 110% too high. The inverse capacitance failed its check, and in trials on about 40 stacks a thicker film, a tighter relaxation or an electrode's finer k-mesh moved it by up to 0.8 m²/F, but for one that then fell into another structure.", "errors_from_the_lines_bend_and_any_leak_alone": {"permittivity": 0.02, "inverse_capacitance_m2_per_F": 0.04}, "static_permittivity": 6.91, "inverse_interface_capacitance_m2_per_F": 2.0, "added_oxide_thickness_A": 0.7}, "with_frozen_ions": {"method": "r²SCAN+rVV10, on 4×4 k-points with 0.15 eV of Gaussian smearing. A charged sheet over the film draws in 3×10¹² electrons per cm², and the values come from a straight line through the potential's change in the film. The ions are frozen.", "program": "Our DFT code (PAW, 500 eV)", "known_error": "The permittivity was 5% too high on average, against 36 measured crystals. This inverse capacitance wasn't compared with measurements. A k-mesh twice as fine moved it by up to 0.3 m²/F on ten electrodes. VASP repeated it within 0.5 on five of the six stacks that had a value in both codes.", "errors_from_the_lines_bend_and_any_leak_alone": {"permittivity": 0.0003, "inverse_capacitance_m2_per_F": 0.007}, "electronic_permittivity": 2.21, "inverse_interface_capacitance_m2_per_F": 4.5, "added_oxide_thickness_A": 1.6}, "bulk_crystal": {"method": "The dielectric response of the film's bulk crystal in r²SCAN+rVV10, along the film's normal, at 0 K and in a fixed cell", "program": "our DFT code", "known_error": "Against measurements, the electronic value was 5% too high on average (41 crystals). The static one was a median of 5% off (43), but up to 60% too high where a mode is soft, and over three times too high in rutile.", "pressure_at_this_lattice_GPa": -0.5, "static_permittivity": 7.05, "electronic_permittivity": 2.2}, "structure": {"about": "As relaxed above. The first 84 atoms are the film's.", "cell_in_the_plane_A": [[7.675, 0.0], [-3.837, 6.647]], "symbols": "F Ca F F Ca F F Ca F F Ca F F Ca F F Ca F F Ca F F Ca F F Ca F F Ca F F Ca F F Ca F F Ca F F Ca F F Ca F F Ca F F Ca F F Ca F F Ca F F Ca F F Ca F F Ca F F Ca F F Ca F F Ca F F Ca F F Ca F F Ca F Au Au Au Au Au Au Au Au Au Au Au Au Au Au Au Au Au Au Au Au Au Au Au Au Au Au Au Au Au Au Au Au Au Au Au", "positions_A": "0.00 2.21 38.52; -3.84 6.64 37.72; 1.92 1.10 36.94; -3.84 6.64 35.39; 1.92 1.10 34.61; 0.00 2.21 33.83; 1.92 1.10 32.26; 0.00 2.21 31.49; 0.00 0.00 30.71; 0.00 2.21 29.14; 0.00 0.00 28.36; 1.92 1.10 27.58; 0.00 0.00 26.02; 1.92 1.10 25.24; 0.00 2.21 24.46; 1.92 1.10 22.90; 0.00 2.21 22.12; 3.84 6.64 21.33; 0.00 2.21 19.79; 0.00 0.00 19.00; 1.92 1.10 18.25; -1.92 5.53 38.52; -1.92 3.32 37.72; 0.00 4.43 36.94; -1.92 3.32 35.39; 0.00 4.43 34.61; -1.92 5.53 33.83; 0.00 4.43 32.26; -1.92 5.53 31.49; -1.92 3.32 30.71; -1.92 5.53 29.14; -1.92 3.32 28.36; 0.00 4.43 27.58; -1.92 3.32 26.02; 0.00 4.43 25.24; -1.92 5.53 24.46; 0.00 4.43 22.90; -1.92 5.53 22.12; 5.76 3.32 21.34; -1.92 5.53 19.79; 5.76 3.32 19.01; -0.01 4.43 18.24; 3.84 2.21 38.52; 0.00 6.64 37.72; 5.76 1.10 36.94; 0.00 6.64 35.39; 5.76 1.10 34.61; 3.84 2.21 33.83; 5.76 1.10 32.26; 3.84 2.21 31.49; 3.84 0.00 30.71; 3.84 2.21 29.14; 3.84 0.00 28.36; 5.76 1.10 27.58; 3.84 0.00 26.02; 5.76 1.10 25.24; 3.84 2.21 24.46; 5.76 1.10 22.90; 3.84 2.21 22.12; 0.00 6.64 21.33; 3.84 2.21 19.79; 0.00 6.64 19.00; 5.76 1.11 18.24; 1.92 5.53 38.52; 1.92 3.32 37.72; 3.84 4.43 36.94; 1.92 3.32 35.39; 3.84 4.43 34.61; 1.92 5.53 33.83; 3.84 4.43 32.26; 1.92 5.53 31.49; 1.92 3.32 30.71; 1.92 5.53 29.14; 1.92 3.32 28.36; 3.84 4.43 27.58; 1.92 3.32 26.02; 3.84 4.43 25.24; 1.92 5.53 24.46; 3.84 4.43 22.90; 1.92 5.53 22.11; 1.92 3.32 21.33; 1.92 5.53 19.78; 1.92 3.32 19.00; 3.84 4.42 18.24; -2.47 4.90 6.00; -3.02 6.48 8.44; 3.56 5.22 10.79; -2.46 4.90 13.15; -3.02 6.49 15.51; 2.47 3.95 6.00; 1.92 5.53 8.44; 0.82 4.27 10.79; 2.47 3.95 13.14; 1.92 5.53 15.53; 4.66 2.05 6.00; 4.11 3.64 8.44; 3.02 2.37 10.79; 4.66 2.06 13.15; 4.11 3.63 15.54; -0.27 3.00 6.00; -0.82 4.58 8.44; 5.76 3.32 10.79; -0.28 3.00 13.15; -0.83 4.59 15.54; 1.92 1.10 6.00; 1.37 2.69 8.44; 0.27 1.42 10.79; 1.92 1.10 13.12; 1.38 2.69 15.51; 0.27 5.85 6.00; 3.56 0.79 8.44; -1.37 6.16 10.79; 0.27 5.85 13.14; 3.56 0.78 15.51; 6.85 0.15 6.00; 6.30 1.74 8.44; 5.21 0.47 10.79; 6.85 0.16 13.14; 6.31 1.74 15.54"}, "run_times": ["structure search with the learned potential PET-MAD and D3 (119 atoms): 137 s on 16 vCPUs (Intel Xeon).", "r²SCAN+rVV10 relaxation of the stack in our DFT code (119 atoms): 156 s on 16 vCPUs (AMD EPYC).", "r²SCAN+rVV10 gating of the stack with frozen ions in our DFT code (119 atoms): 335 s on 16 vCPUs (AMD EPYC).", "r²SCAN+rVV10 gating of the stack with relaxed ions in our DFT code (119 atoms): 560 s on 32 vCPUs (AMD EPYC).", "r²SCAN+rVV10 dielectric response of the bulk crystal in our DFT code (3 atoms): 15 s on 16 vCPUs (AMD EPYC)."]}